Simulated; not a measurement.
{"formula": "Y2Co3IrP4", "space_group": "P-4m2", "property": "magnetic ground state among collinear orders", "method": {"name": "r²SCAN", "program": "dft", "known_error": "On metals of V to Ni other than oxides and halides in our tests, it told rightly whether a magnet has a net moment or is an antiferromagnet in 82 of 96, made strong magnets' net moments 14% too large on average, and gave moments to 13 of 22 that have no magnetic order. Its competing phases and elements may have used any of our builds. Put on one zero, their energies agreed within 0.13 meV per atom in nine of ten, but about one magnetic run in fifty ended in another state."}, "notes": ["The moments are spins alone, and a site's is that within a sphere whose radius is about 0.4 of its atom's shortest bond.", "A label such as Co1 counts that element's sites, in the structure's order.", "The values with spin–orbit coupling rest on a further run, with no atom moved and the spins started along c. All the others leave it out.", "r²SCAN puts the magnetic metals Cr, Fe and Co too low in energy beside many of their compounds, so one that has been made can seem unstable, most of all where that element is among its competing phases.", "Plain r²SCAN's moments in the antiferromagnetic metals that we tested were about right where the measured ones are large, but 1 to 2 μB too high where those are about 2 μB or less. Plain r²SCAN also gives moments, small or large, to many metals that have no magnetic order."], "caution": "Some of these results are doubtful; see the notes after them.", "structure": {"cell": {"a": 3.936, "c": 9.151}, "sites": [["Y", "2g", 0, 0.5, 0.2622], ["Co", "1a", 0, 0, 0], ["Co", "2g", 0, 0.5, 0.61], ["Ir", "1b", 0.5, 0.5, 0], ["P", "1c", 0.5, 0.5, 0.5], ["P", "1d", 0, 0, 0.5], ["P", "2g", 0, 0.5, 0.8537]], "relaxed_in": "r²SCAN", "starting_structure": "a calculated one from the Alexandria database"}, "values": {"magnetic_order": "antiferromagnetic", "kind_of_order_is_decided_in_this_method": true, "net_moment_μB_per_formula_unit": 0.0, "site_moments_μB": {"Co1": [0.64, -0.64]}, "with_spin_orbit": {"sizes_of_spin_moments_μB": {"Co": {"from": 0.0, "to": 0.63}}}, "without_it_on_the_same_k_points": {"sizes_of_spin_moments_μB": {"Co": {"from": 0.0, "to": 0.63}}}, "list_of_orders": [{"order": "the ground state's order (spins opposed in half of the Co1–Co1 pairs at 3.93 Å)", "energy_meV_per_magnetic_atom": -8.5}, {"order": "no moments", "energy_meV_per_magnetic_atom": 0}]}, "ground_state": {"method": "r²SCAN", "program": "dft", "energy_above_hull_meV_per_atom": 37}, "notes_on_the_results": {"notes": ["By their coarse meshes of k-points, the list's energies can be several meV off.", "Spins are opposed in half of the Co1–Co1 pairs at 3.94 Å and in all at 5.57 Å. The spins form alternating (100) layers, 3.9 Å apart. DFT often gives a metal weak moments that the real one lacks, so this one's may not be real.", "This is the lowest state found from eight collinear starts. The list's distances and energies, per magnetic atom, are from rougher runs with fewer k-points, on the structure relaxed from parallel spins. With the two compared states relaxed and with the full k-points, this state lies 9.9 meV per magnetic atom below the state without moments. The atoms that count as magnetic here are 1/3 of the Co."]}}